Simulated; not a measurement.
{"formula": "Ni9IrGe2", "space_group": "P4/mmm", "property": "magnetic ground state among collinear orders", "method": {"name": "r²SCAN", "program": "dft", "known_error": "On metals of V to Ni other than oxides and halides in our tests, it told rightly whether a magnet has a net moment or is an antiferromagnet in 82 of 96, made strong magnets' net moments 14% too large on average, and gave moments to 13 of 22 that have no magnetic order. Its competing phases and elements may have used any of our builds. Put on one zero, their energies agreed within 0.13 meV per atom in nine of ten, but about one magnetic run in fifty ended in another state."}, "notes": ["The moments are spins alone, and a site's is that within a sphere whose radius is about 0.4 of its atom's shortest bond.", "A label such as Ni1 counts that element's sites, in the structure's order.", "The values with spin–orbit coupling rest on a further run, with no atom moved and the spins started along c. All the others leave it out.", "Moments that are too large can reverse the polarisation's sign, as they do in iron.", "In our tests r²SCAN made most magnetic metals' net moments too large, a few by over half. A weak moment can be several times too large, and even a large one may not be real.", "The magnetic orders were compared without spin–orbit coupling, which is strong on Ir, and can change which is lowest."], "caution": "Some of these results are doubtful; see the notes after them.", "structure": {"cell": {"a": 3.562, "c": 10.648}, "sites": [["Ni", "1a", 0, 0, 0], ["Ni", "2e", 0, 0.5, 0.5], ["Ni", "2g", 0, 0, 0.3355], ["Ni", "4i", 0, 0.5, 0.1698], ["Ir", "1c", 0.5, 0.5, 0], ["Ge", "2h", 0.5, 0.5, 0.3361]], "relaxed_in": "r²SCAN", "starting_structure": "a calculated one from the Alexandria database"}, "values": {"magnetic_order": "ferromagnetic", "kind_of_order_is_decided_in_this_method": true, "net_moment_μB_per_formula_unit": 4.44, "magnetisation_T": 0.38, "site_moments_μB": {"Ni1": 0.68, "Ni2": 0.05, "Ni3": 0.36, "Ni4": 0.61, "Ir": 0.8}, "spin_polarisation_at_fermi_level_percent": -50, "with_spin_orbit": {"sizes_of_spin_moments_μB": {"Ni": {"from": 0.05, "to": 0.61}, "Ir": 0.73}, "net_spin_moment_μB_per_formula_unit": 4.14}, "without_it_on_the_same_k_points": {"sizes_of_spin_moments_μB": {"Ni": {"from": 0.05, "to": 0.65}, "Ir": 0.78}, "net_spin_moment_μB_per_formula_unit": 4.35}, "list_of_orders": [{"order": "parallel spins", "energy_meV_per_magnetic_atom": 0}, {"order": "spins opposed in none of the Ni4–Ni4 pairs at 2.52 Å and all of the Ni3–Ni3 pairs at 3.50 Å", "energy_meV_per_magnetic_atom": 8.4}, {"order": "spins opposed in half of the Ni4–Ni4 pairs at 2.52 Å (0.4 μB on only 4/7 of the Ni and no moment on Ir)", "energy_meV_per_magnetic_atom": 33}]}, "ground_state": {"method": "r²SCAN", "program": "dft", "energy_above_hull_meV_per_atom": 43}, "notes_on_the_results": {"notes": ["By their coarse meshes of k-points, the list's energies can be several meV off.", "The polarisation is averaged over about 0.1 eV, and is negative since it favours the minority spin.", "This is the lowest state found from 16 collinear starts. The list's distances and energies, per magnetic atom, are from rougher runs with fewer k-points, on the structure relaxed from parallel spins. With the two compared states relaxed and with the full k-points, the best other state lies 8.4 meV per magnetic atom higher. The list leaves out the state without moments, which lies at +41. The atoms that count as magnetic here are 5/9 of the Ni and all of the Ir."]}}